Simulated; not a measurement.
{"title": "A matched pair for the selective deposition of HfO₂: HfCp(NMe₂)₃, with no inhibitor, on Cu(111) and on hydroxylated SiC", "precursor": "HfCp(NMe₂)₃ [(cyclopentadienyl)tris(dimethylamido)hafnium]", "series": ["Selective deposition: each precursor, with no inhibitor, on two surfaces. The first is bare Cu(111), and the second is 4H-SiC(0001), with one OH on each top Si atom", "Selective deposition: HfCp(NMe₂)₃ [(cyclopentadienyl)tris(dimethylamido)hafnium], with no inhibitor, on two surfaces. The first is bare Cu(111), and the second is each member in turn"], "method": "Plane-wave PAW DFT, on periodic slabs. Learned potentials quenched any glass and proposed the poses and paths, and r²SCAN+rVV10 refined the lowest, so it gives the structures, bond lengths and charges. The other functionals' energies are single points on those structures, with hybrids only where the slab has a gap. A lower pose or path may exist, and only a few sorts of first reaction were searched.", "known_errors": "Such calculations failed our test of whether they predict a measured selectivity. A kinetic rule, which we fixed beforehand, turned their energies into a call of growth on one surface, on the other, or with no selectivity. It was right for 22 of 50 published cases (44%), where always saying “no selectivity” is right for 25. Of the 25 selective cases it got 6 and had 3 backwards, and it called 9 of the other 25 selective. Where all the functionals agreed it was right for 19 of 38. On 24 further cases it got 11, as does that same guess. This tests the slabs, the energies and that rule together, and says nothing of any one energy's accuracy. The simpler comparisons of rates that are given here weren't tested themselves, and neither they nor the methods' agreement should be read as a forecast of whether or where a film grows. Each surface is one small, ideal patch, which is taken to stay as it is. A rate is that of the most reactive site that was found, however scarce, so a face with few such sites can seem as reactive as one with many. Steps, grain boundaries, dirt, later reactions, the precursor's decomposition in the gas and the growth of nuclei are left out, so a ratio of first steps' rates isn't a film's selectivity. This method's transition states missed our check against measurements: r²SCAN+rVV10 put 18 of 19, mostly of small molecules on silicon and metals, lower against the gas than experiments do, and was off by 0.38 eV on average (76% of their mean size, or 3.7 decades in a rate at 250 °C), and rev-vdW-DF2 by 0.30 eV (59%). A second check judged r²SCAN+rVV10's mean errors by pass marks that we fixed beforehand. Its measurements are mostly of small molecules, and its desorptions mostly of weakly bound ones, near 200 K. The 55 free-energy barriers to desorption from metals were 22% off, mostly too high, which passes, but is no better than guessing one value for all (rev-vdW-DF2 was 30% off, mostly too low, and misses). Without Au and Ag r²SCAN+rVV10's error is 32%, which would miss. The 31 on bare oxides and graphite were 18% off, which passes (rev-vdW-DF2 was 29% off, and misses). The 20 prefactors of desorption were 1.5 decades off, mostly too high, which only just passes, but is no better than guessing one value for all. The 16 free-energy barriers to a first reaction on metals were 26% off, mostly too low, which misses (rev-vdW-DF2 was 26% off, mostly too low, and misses). The 14 free-energy barriers to a layer's decomposition on metals were 51% off, mostly too high, which misses, and is no better than guessing one value for all (rev-vdW-DF2 was 50% off, and misses). The worst was four times too high, in a perfect layer that left its fragments no free site, and 3 more layers gave no value. The 10 chances that a precursor reacts at a collision were 4.2 decades off, too high in 8, which misses, and is no better than guessing one value for all (rev-vdW-DF2 was 4.0 decades off, too high in 8, and misses). About half of those references are our estimates from the dose that saturates a face, whereas the calculation is for its best site. The 12 chances that H₂ or CH₄ reacts at a collision with a metal were 1.6 decades off, too high in 12, which passes (rev-vdW-DF2 was 1.0 decades off, too high in 10, and passes). The 43 full layers' densities were 27% off, which misses. On metals the outcome was right for 42 of 43 molecules that react on heating, and 18 of 27 that leave whole, which misses. Another 5 of its slowest cases hadn't ended. No rate was checked for a precursor of Mo, Ru or Hf, on a native oxide, or for any precursor on a layer.", "definitions": "Energies are electronic ones, in eV, with no zero-point term. A binding energy, a top and a reaction energy count from the surface and the molecule apart, and are negative where they lie lower. A reaction's top is its highest saddle, or what stands in for one, and its products may lie higher still. Its barrier is that top above the whole molecule's bound state, as it's given. No barrier was searched between that state and the gas or a path's start, so the desorption barrier is taken as the binding's size. A reaction's values are those of the site where its path was followed, and its product may lie lower at another. A table of the fastest reaction's rates takes each method's own fastest at each temperature. A star marks what is bound to the surface, and ·H a molecule or ligand that has taken up a hydrogen.", "rates": {"about": "Rates are by transition-state theory, from each named method's energies on r²SCAN+rVV10's structures, with a value for each temperature. The spread is the range of the methods' logarithms. rev-vdW-DF2 and optB88-vdW are close kin, so their agreement shows little. Gases are ideal, with their translation, rigid rotation, symmetry number and spin. Calculated vibrations are r²SCAN+rVV10's harmonic ones, of the whole molecule and of the surface's light atoms that it engages. A small imaginary one counts as real, and any under 50 cm⁻¹ is raised to that. Estimated vibrations come from a rule of ours, which turns a gas's rigid motions into soft vibrations and is fitted to calculated ones, so their prefactors are only typical ones. On 919 calculated states, most of them outside that fit, it misses the free energy's thermal part by 12% on average (about 13-fold in a rate at 280 °C), and by far more with bulky ligands, so it's shifted to match a like calculated state where there is one. Every site is taken to cover 0.2 nm², to match the calculated one, to ignore its neighbours and to trap each molecule that strikes it while it's empty. Desorption follows from that by detailed balance. “At once” marks a constant over kT/h, about 10¹³ s⁻¹, where this theory fails and no spread is given. A reaction's rate is how fast an unreacted site is converted for good, if that were its only reaction. A product can fall back until its by-product leaves, or until a further step uses it up, which is assumed to take a second. Only the time that a site spends unreacted is counted, so a rate can exceed that step's. An H atom that splits off an arriving molecule on a metal is assumed not to return. The rate includes the wait for a molecule, so it can't exceed the collisions, and methods that all reach that limit may still differ on the barrier. Tunnelling, other conformers and a weakly bound molecule's free gliding are left out, so the spread isn't the whole error. These are single steps on an ideal face, and not rates of growth.", "celsius": [150, 250, 350], "pressures_Pa": {"precursor": 10}}, "surfaces": {"Cu(111)": {"is": "bare Cu(111)", "work_function_eV": {"r²SCAN+rVV10": 4.93}}, "hydroxylated SiC": {"is": "4H-SiC(0001), with one OH on each top Si atom", "note": "The full, ordered layer is an idealised ending. It ends on a hexagonally stacked bilayer, which is one of this polytype's two sorts of terrace.", "slab's_band_edges_from_the_vacuum_eV": {"r²SCAN+rVV10": {"highest_filled": -5.78, "lowest_empty": -3.0}, "HSE06-D3(BJ)": {"highest_filled": -6.28, "lowest_empty": -2.91}}}}, "precursor_on_the_clean_surfaces": {"Cu(111)": {"cell": "0.88 nm², 64 atoms before the gas, 4×4 k-points and 510 eV", "doubts": ["Some of these results are doubtful; see the notes after them."], "whole_molecule": {"held_by": "3 bonds between its N and the face's Cu and 3 bonds between its Hf and the face's Cu", "shortest_distances_Å": {"its N to the face's Cu": 2.24, "its Hf to the face's Cu": 3.09}, "its_most_stretched_bond": "Hf–N, by 4%", "bader_charge_of_the_bound_molecule_e": 0.0, "binding_energy_eV": {"r²SCAN+rVV10": -1.37, "rev-vdW-DF2": -0.8, "optB88-vdW": -1.01, "spread": "0.57 eV (42%)"}, "vibrations": "calculated", "desorption": {"log10_prefactor_per_second_at_250_C": 21.4, "log10_rate_constant_per_second": {"r²SCAN+rVV10": [5.9, 8.9, 10.8], "rev-vdW-DF2": [12.6, "at once", "at once"], "optB88-vdW": [10.1, 12.3, "at once"], "spread": [6.7, null, null]}}}, "fastest_reaction_by_r²SCAN+rVV10_at_250_C": {"equation": "HfCp(NMe₂)₃ → C₁₁H₂₂HfN₃* + H*, by C–H scission", "doubts": ["Some of these results are doubtful; see the notes after them."], "sort": "scission of one of its C–H bonds", "lengths_at_its_top_Å": {"C–H, parting": 1.83}, "bader_charge_of_the_gas's_atoms_at_its_end_e": 0.03, "barrier_eV": {"r²SCAN+rVV10": 0.72, "rev-vdW-DF2": 0.46, "optB88-vdW": 0.47, "spread": "0.26 eV (36%)"}, "top_eV": {"r²SCAN+rVV10": -0.64, "rev-vdW-DF2": -0.34, "optB88-vdW": -0.53, "spread": "0.30 eV (47%)"}, "reaction_energy_eV": {"r²SCAN+rVV10": -0.87, "rev-vdW-DF2": -0.5, "optB88-vdW": -0.7, "spread": "0.37 eV (43%)"}, "vibrations": "calculated", "log10_prefactor_per_second_at_250_C": 15.0, "notes_on_the_results": {"doubts": ["By r²SCAN+rVV10 at 250 °C its H could return within a second, so its rate holds only if that H is carried off."]}}, "log10_rate_of_the_fastest_reaction_per_site_per_second": {"r²SCAN+rVV10": [4.1, 3.9, 3.3], "rev-vdW-DF2": [2.5, 1.6, 0.9], "optB88-vdW": [4.0, 3.3, 2.5], "spread": [1.6, 2.3, 2.4]}, "other_reactions": [{"equation": "HfCp(NMe₂)₃ → Hf(C₅H₅)(NMe₂)₂* + NMe₂*", "doubts": ["Some of these results are doubtful; see the notes after them."], "r²SCAN+rVV10": {"top_eV": -0.77, "reaction_energy_eV": -1.3}, "notes_on_the_results": {"doubts": ["At 250 °C its product mostly falls back.", "On its path the molecule comes near its periodic image, so the values include that contact."]}}, {"equation": "HfCp(NMe₂)₃ → Hf(NMe₂)₃* + C₅H₅*", "doubts": ["Some of these results are doubtful; see the notes after them."], "r²SCAN+rVV10": {"top_eV": -0.23, "reaction_energy_eV": -1.75}, "notes_on_the_results": {"doubts": ["Another proposed path, which might be lower, came to nothing in DFT.", "On its path the molecule comes near its periodic image, so the values include that contact.", "Its reaction energy is that of a lower form of the product, to which no way was calculated."]}}], "notes_on_the_results": {"doubts": ["The bound molecule comes within 2.3 Å of its periodic image, so its energy includes that contact."]}}, "hydroxylated SiC": {"cell": "0.98 nm², 132 atoms before the gas, 1×1 k-points and 540 eV", "whole_molecule": {"held_by": "no bond or hydrogen bond, going by distances", "shortest_distances_Å": {"its H to the face's O": 2.37}, "bader_charge_of_the_bound_molecule_e": 0.03, "binding_energy_eV": {"r²SCAN+rVV10": -0.78, "rev-vdW-DF2": -0.64, "optB88-vdW": -0.98, "HSE06-D3(BJ)": -0.8, "ωB97M-V": -0.88, "spread": "0.34 eV (44%)"}, "vibrations": "calculated", "desorption": {"log10_prefactor_per_second_at_250_C": 19.1, "log10_rate_constant_per_second": {"r²SCAN+rVV10": [11.3, 12.8, "at once"], "rev-vdW-DF2": [12.9, "at once", "at once"], "optB88-vdW": [8.8, 10.8, 12.1], "HSE06-D3(BJ)": [10.9, 12.5, "at once"], "ωB97M-V": [10.0, 11.8, 12.9], "spread": [4.1, null, null]}}}, "fastest_reaction_by_r²SCAN+rVV10_at_250_C": {"equation": "O–H* + HfCp(NMe₂)₃ → O–Hf(C₅H₅)(NMe₂)₂* + HNMe₂", "doubts": ["Some of these results are doubtful; see the notes after them."], "sort": "exchange of its NMe₂ with the face's O–H", "lengths_at_its_top_Å": {"O–H, parting": 1.15, "H–N, forming": 1.39, "Hf–O, forming": 3.9}, "barrier_eV": {"r²SCAN+rVV10": 0.21, "rev-vdW-DF2": 0.22, "optB88-vdW": 0.23, "HSE06-D3(BJ)": 0.23, "ωB97M-V": 0.29, "spread": "0.08 eV (38%)"}, "top_eV": {"r²SCAN+rVV10": -0.56, "rev-vdW-DF2": -0.43, "optB88-vdW": -0.75, "HSE06-D3(BJ)": -0.58, "ωB97M-V": -0.6, "spread": "0.32 eV (57%)"}, "reaction_energy_with_the_by_product_in_the_gas_eV": {"r²SCAN+rVV10": -0.86, "rev-vdW-DF2": -0.65, "optB88-vdW": -0.98, "HSE06-D3(BJ)": -0.93, "ωB97M-V": -0.97, "spread": "0.33 eV (38%)"}, "the_same_with_the_product_settled_to_a_lower_form_which_the_rates_do_not_use_eV": {"r²SCAN+rVV10": -0.98, "rev-vdW-DF2": -0.76, "optB88-vdW": -1.06, "HSE06-D3(BJ)": -1.06, "ωB97M-V": -1.15, "spread": "0.39 eV (40%)"}, "vibrations": "calculated", "log10_prefactor_per_second_at_250_C": 11.5, "notes_on_the_results": {"doubts": ["Its saddle is that of one stage of the reaction, and wasn't joined to the reactants and the product, so a higher one may lie on the way."]}}, "log10_rate_of_the_fastest_reaction_per_site_per_second": {"r²SCAN+rVV10": [2.7, 1.5, 0.6], "rev-vdW-DF2": [1.1, 0.2, -0.5], "optB88-vdW": [4.1, 3.2, 2.2], "HSE06-D3(BJ)": [2.9, 1.6, 0.7], "ωB97M-V": [3.1, 1.8, 0.9], "spread": [3.0, 3.0, 2.7]}, "other_reactions": [{"equation": "O–H* + HfCp(NMe₂)₃ → O–Hf(NMe₂)₃* + CpH", "doubts": ["Some of these results are doubtful; see the notes after them."], "r²SCAN+rVV10": {"top_eV": 1.19, "reaction_energy_with_the_by_product_in_the_gas_eV": -1.12}, "notes_on_the_results": {"doubts": ["Its saddle is very loose, or another motion's.", "Bonds other than its own changed too, and the energies include that."]}}]}}, "comparison": {"about": "These are calculated steps on ideal slabs, and no forecast of whether or where a film grows, even where the methods agree. A rule that we built on such steps called 22 of 50 published cases of selective deposition rightly (44%), where always saying “no selectivity” gets 25. What follows comes from the same states as the rates above. The precursor's uptake is how often an empty site gains it for at least a second. Where the bound molecule stays that long, every collision is assumed to count, less any that a calculated saddle before that state turns back. Otherwise it's the collisions times the chance of its likeliest reaction that leaves its central atom there. It has a range where a product can fall back or carry that atom off, or where the whole molecule, if it ignored its neighbours, would fill most sites but leaves within a second, as the further step that uses that state up takes a second or no time. Where r²SCAN+rVV10 has a by-product leave within that second, its calculated exit is the further step, and gives no range.", "log10_of_the_precursor's_uptake_on_Cu(111)_over_that_on_hydroxylated SiC": {"r²SCAN+rVV10": [1.4, 2.5, 2.6], "rev-vdW-DF2": [1.4, 1.4, 1.4], "optB88-vdW": [0.0, 0.1, 0.3], "spread": [1.4, 2.4, 2.3]}, "at_250_C": "By r²SCAN+rVV10, on Cu(111) the precursor is taken up by reacting (HfCp(NMe₂)₃ → C₁₁H₂₂HfN₃* + H*, by C–H scission), at about 10^4 s⁻¹. On Cu(111) that holds only if the H that it loses doesn't return, which is unlikely unless it reacts further, as the step is uphill in free energy even with that H gone as H₂. On hydroxylated SiC the precursor is taken up by reacting (O–H* + HfCp(NMe₂)₃ → O–Hf(C₅H₅)(NMe₂)₂* + HNMe₂), at about 10^1 s⁻¹. On hydroxylated SiC part of that reaction's way has no calculated top, so the rate may be too high. Its calculated uptake is at least tenfold faster on Cu(111) by r²SCAN+rVV10 and rev-vdW-DF2, but within tenfold on the two by optB88-vdW. It's over 1 s⁻¹ on both by all 3 methods."}, "run_times": {"about": "Measured hours of all the calculations that this pair draws on, most of which other records share. A card is a GPU.", "programs": ["dft", "dft", "PET-MAD-S 1.6.0", "dft-python", "simple-dftd3 1.7"], "r²SCAN+rVV10": {"core_hours": 1000.53}, "rev-vdW-DF2": {"core_hours": 47.52}, "optB88-vdW": {"core_hours": 43.23}, "HSE06-D3(BJ)": {"core_hours": 10.64}, "ωB97M-V": {"core_hours": 32.76, "card_hours": 0.01}, "searches, and other runs": {"core_hours": 307.66, "card_hours": 0.11}}}